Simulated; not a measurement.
{"formula": "NbFe4Pt5", "space_group": "P4/mmm", "property": "altermagnetism and spin splitting", "method": {"name": "r²SCAN", "program": "dft", "known_error": "Its classing of a given order agreed with a second analysis for all 137 antiferromagnets in our tests, so it is as sure as the calculated order and structure."}, "notes": ["These values belong to the calculated collinear order, which may well not be the real one, and another order would have others.", "In the calculated order, spins are parallel out to 7.80 Å, and opposed in all of the Fe1–Fe1 pairs at 7.85 Å and in none of the Fe1–Fe2 pairs at 7.87 Å. An element's sites are numbered as they come in the structure. The real crystal's pattern can be another.", "The values leave out spin–orbit coupling.", "The remaining notes are on the crystal's structure and ground state.", "r²SCAN puts the magnetic metals Cr, Fe and Co too low in energy beside many of their compounds, so one that has been made can seem unstable, most of all where that element is among its competing phases.", "r²SCAN can give a metal moments that are too large, or that the real one lacks, and can choose the wrong order."], "caution": "The crystal's structure or ground state is in some doubt; see the notes after the results.", "values": {"is_altermagnet": false, "largest_spin_moment_within_a_sphere_μB": 3.31}, "structure": {"cell": {"a": 2.758, "c": 18.899}, "sites": [["Nb", "1a", 0, 0, 0], ["Fe", "2g", 0, 0, 0.2076], ["Fe", "2g", 0, 0, 0.4026], ["Pt", "1d", 0.5, 0.5, 0.5], ["Pt", "2h", 0.5, 0.5, 0.1081], ["Pt", "2h", 0.5, 0.5, 0.305]], "relaxed_in": "r²SCAN", "starting_structure": "a calculated one from the Alexandria database"}, "ground_state": {"method": "r²SCAN", "program": "dft", "energy_above_hull_meV_per_atom": 34, "magnetic_order": "antiferromagnetic", "kind_of_order_is_decided_in_this_method": false}, "notes_on_the_results": {"notes": ["It isn't an altermagnet, since a translation takes one spin's atoms to the other's, which makes the two spins' bands the same at every k-point. None of the orders that were searched is one.", "The remaining notes are on the crystal's structure and ground state.", "The magnetic order is undecided, since the lowest states are too close to rank with confidence."]}}